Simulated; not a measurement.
{"formula": "RbEuS2", "space_group": "R-3m", "property": "orbital make-up of the electronic states", "method": {"name": "r²SCAN+rVV10, with Löwdin's projections of the states", "program": "our DFT code", "known_error": "In our tests on 61 crystals, our DFT code and VASP agreed within 0.05 eV on a centre and 1 point on a share nine times in ten, but another choice of orbitals often changes a share by 10 to 60% of itself, and typically moves a centre by 0.1 eV, or by 0.3 for an early metal's d and 0.7 for a metal's p."}, "notes": ["Our DFT code projects the states on free atoms' orbitals, made orthogonal by Löwdin's method, and our own script averages over energy, so counts and shares are approximate.", "A shell's centre is the mean energy of the middle 80% of its filled states, over all its element's atoms, and its marks are the means around their 10% and 90% points. Its count includes its share of the bonds, so a formally empty shell has one too.", "Energies are from the Fermi level, and states are counted down to −12 eV, or −17 for Rb 4p, Eu 5d and S 3p. A shell may have gaps between its marks, so its centre is a mean and needn't be a level. Weight in a distant band can pull a mark far out, and the centre too.", "Densities of states are of both spins, and are converged to about 5%, except beside narrow peaks and in dips. Those at the Fermi level are averaged over about 0.1 eV, so beside a steep edge they take in its tail.", "The empty d shell of Rb isn't projected on, though those of Ca, Sr and Ba are. So the other atoms' figures take in part of that weight, and can read up to about a fifth higher than they would beside one of those three.", "The rest of the states lies in shells that aren't named, such as most elements' outer s, or in no orbital, as between the atoms. Most metals' empty p shells aren't projected on, so their neighbours' counts and shares take in part of that weight.", "The d shell of Eu is wide enough to take in part of the neighbours' states, so its weight in the filled states and at the Fermi level can be too high.", "These states are calculated without spin–orbit coupling, which would split Eu 4f and Rb 4p.", "The remaining notes are on the crystal's structure and ground state.", "r²SCAN can make the volume of a compound of divalent Eu 5% too small. It also binds trivalent Eu too weakly, by about 0.6 eV for each Eu atom beyond its usual error, in our test against measurement."], "caution": "The crystal's structure or ground state is in some doubt; see the notes after the results.", "structure": {"cell": {"a": 4.186, "c": 22.537}, "sites": [["Rb", "3a", 0, 0, 0], ["Eu", "3b", 0, 0, 0.5], ["S", "6c", 0, 0, 0.2315]], "relaxed_in": "r²SCAN+rVV10", "starting_structure": "a measured one from the Crystallography Open Database"}, "values": {"filled_shells": {"Rb 4p": {"electrons_per_atom": 6.0, "centre_eV": -10.31, "lower_mark_eV": -10.9, "upper_mark_eV": -10.1}, "Eu 5d": {"electrons_per_atom": 1.8, "centre_eV": null, "lower_mark_eV": null, "upper_mark_eV": -1.2}, "Eu 4f": {"electrons_per_atom": 6.4, "centre_eV": -0.98, "lower_mark_eV": -1.5, "upper_mark_eV": -0.5}, "S 3p": {"electrons_per_atom": 4.8, "centre_eV": -1.51, "lower_mark_eV": -2.4, "upper_mark_eV": -0.7}}, "states_at_the_fermi_level_per_eV_per_atom": 0.66, "mean_states_per_eV_per_atom_in_ranges_from_the_fermi_level": {"−1.5 to 0 eV": 1.85, "−0.3 to 0 eV": 0.34, "0 to 0.3 eV": 0.62, "0 to 1.5 eV": 0.17}, "shares_at_the_fermi_level_percent": {"Eu 4f": 67, "S 3p": 30, "Eu 5d": 1, "the rest": 2}, "states_at_the_fermi_level_per_eV_per_atom_of_its_element": {"Eu 5d": 0.034, "Eu 4f": 1.76, "S 3p": 0.4}}, "ground_state": {"method": "r²SCAN+rVV10", "program": "our DFT code", "energy_above_hull_meV_per_atom": 28, "magnetic_order": "ferromagnetic", "kind_of_order_is_decided_in_this_method": false}, "notes_on_the_results": {"notes": ["Part of Eu 5d lies far down, among the s bands, which pull its lower mark down to −11.4 eV, and can pull its centre too, which comes out at −3.44 eV, so neither is given as a value.", "Within 1.5 eV of the Fermi level the density of states, per eV and atom and averaged over about 0.1 eV, is highest (3.30) at −0.80 eV. It stays above half of that from −1.83 to −0.53 eV. Within 1.5 eV of the Fermi level it is lowest (0.000) at the upper end of that range.", "The remaining notes are on the crystal's structure and ground state.", "Its Eu has a moment of about 6 μB, which marks it as trivalent, or nearly so. The real trivalent ion has no moment in its ground state, since its orbital moment, which is left out here, cancels its spin. r²SCAN+rVV10 also puts its one empty majority-spin 4f level at or just above the Fermi level, which closes any real gap or makes it far too narrow.", "The magnetic order is undecided, since the lowest states are too close to rank with confidence.", "r²SCAN puts europium's filled 4f states too high, which often closes a gap, and then makes its magnetic order unreliable. In that functional the crystal's electrons nearly fill whole bands, so the real one may well be a semiconductor.", "r²SCAN+rVV10 can choose the wrong magnetic order in a metal."]}, "run_times": {"this_property": ["Our DFT code, r²SCAN+rVV10 single point with density of states (4 atoms, 10×10×10 k-mesh, 18×18×18 k-mesh for the density of states, spin-polarised): 32 s on 16 vCPUs (AMD EPYC)."]}}